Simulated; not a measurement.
{"formula": "Ir2NiGa", "space_group": "P4/mmm", "property": "magnetic moments under pressure", "method": {"name": "r²SCAN, from cells of slightly less and more volume with the shape and atoms relaxed, at 0 K", "program": "dft", "known_error": "In our tests of r²SCAN on three strongly magnetic metals, the net moment's fall with pressure was within 12% of the measured one in two of them, but three times too small in YFe₂, and in 29 crystals whose d ln m/d ln V was 1 or more, another meta-GGA found no magnetic order in half, and typically differed by a factor of two in the rest."}, "notes": ["The values leave out spin–orbit coupling."], "caution": "The crystal's structure or ground state is in some doubt; see the notes after the results.", "structure": {"cell": {"a": 4.2, "c": 2.974}, "sites": [["Ir", "2e", 0, 0.5, 0.5], ["Ni", "1a", 0, 0, 0], ["Ga", "1c", 0.5, 0.5, 0]], "relaxed_in": "r²SCAN", "starting_structure": "a calculated one from the Alexandria database"}, "values": {"log_moment_slope_with_log_volume": 2.36, "hydrostatic_bulk_modulus_GPa": 262}, "ground_state": {"method": "r²SCAN", "program": "dft", "energy_above_hull_meV_per_atom": 18, "magnetic_order": "antiferromagnetic"}, "notes_on_the_results": {"notes": ["With 2% less and more volume (steps of 0.02 in ln V), and the shape and atoms relaxed, in the same magnetic order, the pressure changes by +5.49 and −4.98 GPa, which is a bulk modulus of 262 GPa. Each 1% of volume changes a by 0.33% and c by 0.33%.", "The integral of the spin density's size, which is 0.27 μB per atom, changes by −4.98% when squeezed and by +4.46% when stretched, so d ln m/d ln V is 2.36.", "The remaining notes are on the crystal's structure and ground state.", "Only some starts reach its moments, and DFT often gives such a metal moments that the real one lacks, so this one's may not be real."]}, "run_times": {"this_property": ["r²SCAN relaxation in a fixed cell, 7 runs (8 atoms, 792 k-points, spin-polarised, 1 step): 12 to 19 s each on 16 vCPUs (Intel Xeon), summing to 1.9 min."]}}